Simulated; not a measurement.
{"fragment": "CH3NCH2", "formula": "C2H5N", "covered_by": "Si*, 20 in the cell, or 14.8 a nm²", "face": "Mo₃Si(110)", "about": "Part of a network of reactions for the thermal atomic layer deposition of Mo3Si on itself. The slab was cut from the crystal at rev-vdW-DF2's lattice (a = 4.891 Å), and is 6.7 Å thick, with its lowest 44% of atoms held and Si outermost. In rev-vdW-DF2 it had the lowest surface energy of 15 endings of 5 low-index faces that aren't polar, each in its smallest cell, at chemical potentials midway between those of the film's equilibria with its two neighbouring solids. In rev-vdW-DF2's tests of this slab with Cl, CO and an adatom, a finer k-mesh than the energies' moved an energy of adsorption by up to 0.008 eV (0.5%), a wider cell (where the site was the same) by 0.005 eV (0.3%), and more held layers by 0.05 eV (3.1%), where the percentages are of those energies' mean size.", "method": "Plane-wave PAW DFT in our DFT code. rev-vdW-DF2 made the structures and vibrations, from starts that learned potentials proposed, and r²SCAN+rVV10, optB88-vdW and RPBE are single points on those structures. optB88-vdW is close kin to rev-vdW-DF2, so their agreement shows little. RPBE has no dispersion, so it binds large fragments too weakly, to the slab and to each other. A star marks what is adsorbed. Energies are electronic, with no zero-point energy unless they say so. PET-MAD ran with D3 dispersion. The slab is Mo48Si24, with its lowest 32 atoms held, in a cell of 1.35 nm² by 25 Å, with a dipole correction. Its k-mesh is 2×2 shifted for structures and 3×3 shifted for energies, which are extrapolated from a Gaussian smearing of 0.2 eV. Each energy had a search for lower electronic states. rev-vdW-DF2's also tested for a magnet, and the other methods have spin only where it found one. In a bond or a structure the slab's atoms are marked (s) and the layer's (l), and z is from the slab's highest atom under the layer alone. Atoms count as bonded within 1.22 times the sum of their covalent radii plus 0.1 Å, and hollows of different stacking aren't told apart. Wavenumbers are with the slab held still, so by the reduced mass the stretch of a bond to one of its atoms is too low, by up to about half where that atom is much the lighter. The layer is held still too, so the stretch of a heavy atom's bond to one of its light atoms can be several times too low. The layer serves as the surface. Its atoms stay near their places in the lowest arrangement found in which all touch the slab, and none of the slab's moves by over about 1.8 Å. Each energy is taken against that layer alone. Whatever the equation names is added to the whole layer. Whether such a layer would form, or last at a process's temperature, isn't tested here.", "the_layer_alone_in_rev-vdW-DF2": {"copies_by_their_bonds": {"Si to 3 Mo and 2 Si": 8, "Si to 2 Mo and 1 Si": 4, "Si to 1 Mo and 1 Si": 4, "Si to 2 Mo and 2 Si": 2, "Si to 1 Mo": 2}, "contacts_of_bonding_length_between_copies": {"Si–Si": 27}}, "known_errors": ["Against 9 binding energies of H, O and small molecules on Ru, Rh and Ir, derived from measurements, the mean absolute error was 0.33 eV (29% of the mean size) in rev-vdW-DF2, 0.49 (43%) in r²SCAN+rVV10, 0.33 (29%) in optB88-vdW and 0.29 (25%) in RPBE. In rev-vdW-DF2, all of them were too strong. RPBE's error is mostly that of NH₃ and two alkanes, which it binds too weakly or not at all. In rev-vdW-DF2, 7 differences between them of over 0.2 eV (0.61 on average) were 25% off, and 100% had the right sign. So rev-vdW-DF2 missed our pass mark (0.2 eV and 25%, with differences under 50% off and 85% right in sign). Trends between faces are barely tested. No measured case had a halogen, a precursor or a large ligand, or was on Mo or a compound.", "That check is of clean faces. Among spectators only two values were checked, water's binding among O on Ru and CO's barrier to burning among O on Rh (with 0.44 of a layer, against the measured 0.5), and the mean absolute error was 0.18 eV (20% of the mean size) in rev-vdW-DF2, 0.33 (37%) in r²SCAN+rVV10, 0.18 (21%) in optB88-vdW and 0.27 (30%) in RPBE. These are too few for a pass.", "A lower arrangement may exist. A fragment that is no step's reactant has seldom had such a start.", "Of 161 random states and tops on covered faces, a search twice as long from another seed found one lower by over 0.1 eV for 29 (18%), by 1.12 eV at most, and only a higher one for 25. It found one for 1 of the 2 that had none.", "In 14 random cases with no spin in the narrower cells, VASP's r²SCAN+rVV10 gave the saddles' heights over their two ends within 0.008 eV of this program's on average (1.0% of their mean size), and 0.04 eV at worst."], "search": "The learned potential PET-MAD relaxed 112 starts, and then 64 changes to the lowest. Another learned potential relaxed the lowest again, with more starts. DFT relaxed 5 of the proposed structures.", "reaction": "CH3NCH2(g) → CH3NCH2*", "its_energy_eV": {"covered": {"rev-vdW-DF2": -1.9, "r²SCAN+rVV10": -2.0, "optB88-vdW": -2.21, "RPBE": -0.95, "range": "1.26 eV, 71% of their mean size (0.31 eV without RPBE)", "signs": "agree"}, "clean": {"rev-vdW-DF2": -1.68, "r²SCAN+rVV10": -1.74, "optB88-vdW": -1.66, "RPBE": -0.68}}, "rise_from_the_clean_face_eV": {"rev-vdW-DF2": -0.22, "r²SCAN+rVV10": -0.26, "optB88-vdW": -0.55, "RPBE": -0.27, "range": "0.33 eV, 102% of their mean size (0.33 eV without RPBE)", "signs": "agree"}, "in_rev-vdW-DF2": {"bonded": "C to 1 Si; N to 1 Si", "bonded_on_the_clean_face": "C to 1 Mo; N to 1 Mo and 1 Si", "bonds_to_the_slab_Å": {"C1–Si(l)": [1.97], "N4–Si(l)": [1.76]}, "own_bonds_Å": {"C1–H2": 1.1, "C1–H3": 1.1, "C1–N4": 1.46, "N4–C5": 1.46, "C5–H6": 1.1, "C5–H7": 1.1, "C5–H8": 1.11}, "bader_charge_e": -1.23, "bader_charges_e": {"C1": -0.27, "H2": 0.03, "H3": 0.03, "N4": -1.39, "C5": 0.34, "H6": 0.01, "H7": 0.01, "H8": 0.0}, "work_function_eV": {"the_layer_alone": 4.7, "with_it": 4.28}, "structure_Å": "C1 0.00 0.00 3.70; H2 1.06 0.29 3.67; H3 -0.20 -0.44 4.69; N4 -0.86 1.16 3.50; C5 -2.13 1.11 4.22; H6 -2.70 2.02 4.04; H7 -1.94 1.02 5.31; H8 -2.75 0.25 3.90; Si(l) -0.25 -1.32 2.26; Si(l) -0.65 2.22 2.10"}, "doubts": ["Some of these results are doubtful; see the notes after them."], "notes_on_the_results": {"doubts": ["CH3NCH2* moves distant atoms of the slab or the layer by up to 0.59 Å, so its energy may include a change of the face itself."]}, "run_times": ["a search for a fragment's layers with the learned potential PET-MAD (104 atoms): 2,033 s on 16 vCPUs (AMD EPYC).", "anneals by molecular dynamics, and relaxations with a learned potential, and not DFT (92 atoms): 119 s on one shared H100.", "relaxations with a learned potential, and not DFT, 2 runs (92 to 100 atoms): 2 to 18 s each on one shared H100.", "rev-vdW-DF2 relaxation of a slab in our DFT code, 10 runs (92 to 100 atoms): 88 to 398 s each on 16 vCPUs (AMD EPYC, Intel Xeon).", "rev-vdW-DF2 single point on a slab in our DFT code, with a search for lower electronic states, 5 runs (92 to 100 atoms): 17 to 1,070 s each on 16 vCPUs (AMD EPYC, Intel Xeon).", "a search for a fragment's poses with the learned potential PET-MAD (100 atoms): 819 s on 16 vCPUs (Intel Xeon).", "r²SCAN+rVV10 single point on a slab in our DFT code, with a search for lower electronic states, 2 runs (92 to 100 atoms): 210 to 391 s each on 16 vCPUs (Intel Xeon).", "optB88-vdW single point on a slab in our DFT code, with a search for lower electronic states, 2 runs (92 to 100 atoms): 67 to 150 s each on 16 vCPUs (AMD EPYC, Intel Xeon).", "RPBE single point on a slab in our DFT code, with a search for lower electronic states, 2 runs (92 to 100 atoms): 59 to 129 s each on 16 vCPUs (Intel Xeon).", "rev-vdW-DF2 force constants of an adsorbate by finite differences in our DFT code, 2 runs (100 atoms): 801 to 1,598 s each on 16 vCPUs (Intel Xeon)."]}